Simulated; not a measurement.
{"formula": "Cs2CuSbCl6", "space_group": "Fm-3m", "property": "effective masses", "method": {"name": "r²SCAN+rVV10 without spin–orbit coupling or phonons, as the bare bands' conductivity masses, averaged over each edge's carriers at 300 K", "program": "The DFT code and BoltzTraP2 26.3.1"}, "notes": ["The distance to the next band is the least at one k-point, among the states within 0.1 eV of the edge.", "Spin–orbit coupling on its heavy atoms can change the masses markedly.", "The remaining notes are on the crystal's structure and ground state.", "r²SCAN binds monovalent Cu in halides too weakly against divalent Cu and the metal, by 0.3 to 0.5 eV for each Cu atom in our tests against measurement. So it makes the real CuCl, CuBr and CuI unstable, and halides with less Cu too stable.", "r²SCAN+rVV10 puts Cu's and Ag's filled d levels too high, so such a compound's gap is typically 1 to 2 eV too narrow, and can close."], "caution": "Some of these results are doubtful; see the notes after them.", "values": {"electron_mass_mₑ": 0.38, "electron_density_of_states_mass_mₑ": 0.96, "effective_density_of_conduction_states_at_300_K_per_cm3": 2.3e+19, "conduction_bottom_at": "L", "distance_to_the_next_conduction_band_eV": 1.89, "hole_mass_mₑ": 0.46, "hole_density_of_states_mass_mₑ": 1.2, "effective_density_of_valence_states_at_300_K_per_cm3": 3.4e+19, "valence_top_at": "X", "distance_to_the_next_valence_band_eV": 0.51}, "structure": {"cell": {"a": 10.313}, "sites": [["Cs", "8c", 0.25, 0.25, 0.25], ["Cu", "4a", 0, 0, 0], ["Sb", "4b", 0.5, 0.5, 0.5], ["Cl", "24e", 0.2415, 0, 0]], "relaxed_in": "r²SCAN+rVV10", "starting_structure": "a calculated one from the Open Quantum Materials Database"}, "ground_state": {"method": "r²SCAN+rVV10", "program": "dft", "energy_above_hull_meV_per_atom": 17, "magnetic_order": "none"}, "notes_on_the_results": {"notes": ["The gap of these bands, 0.83 eV, is well under HSE06's with spin–orbit coupling, 1.62, so their edges may be other states than the real ones, or have other shapes."], "on_the_method": {"known_error": "These bands' gap is far from HSE06's, which our tests don't cover, and a light band's mass can then be off by a factor of two or more."}}, "run_times": {"this_property": ["r²SCAN+rVV10 single point with band energies (10 atoms, 4×4×4 k-mesh, bands at 16 k-points): 17 s on 4 vCPUs (Intel Xeon).", "r²SCAN+rVV10 single point with band energies, 5 runs (10 atoms, 4×4×4 k-mesh): from 9 s (bands at 88 k-points) to 21 s (bands at 320 k-points) on 16 vCPUs (Intel Xeon), summing to 79 s.", "BoltzTraP2, band interpolation and Boltzmann transport (10 atoms, 2 bands, 377 irreducible k-points): 6 s on 4 vCPUs (Intel Xeon).", "Together these used 23 vCPU-minutes."]}}